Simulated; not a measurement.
{"formula": "Cu2O", "space_group": "Pn-3m", "property": "a dopant's or impurity's charge states, levels and formation energy", "of": {"defect": "Pt on Cu's site"}, "series": ["Guests on Cu's site in Cu2O (Pn-3m)", "Pt on Cu's site in different crystals"], "results": {"r²SCAN": {"method": {"name": "r²SCAN supercell at one k-point, searched from several starting structures in PBEsol, corrected for its size, and set against HSE06's band edges", "program": "VASP 6.6.1 for the supercells and the alignment of the band edges, and our DFT code for the host's permittivities, gap in HSE06 and competing phases, with our own scripts for the search, the relaxations and the size correction", "known_error": "As it's run here, against 33 measured levels of 4d and 5d metals on a site (21 in Si or Ge), this method was 0.18 eV off on average, or 14% of the gap (35% at worst), and mostly too high, where guessing mid-gap is 26% off. Any that it didn't find in the gap (5) count as at its edge. That passed our mark. The tests of the method as it's run here weren't blind: the calculation, and our rules for which values count, were refined after results on those cases had been seen, though nothing was fitted to them. Formation energies were checked only for 8 interstitial 3d metals in Si, and were 0.43 eV (16%) from measured ones on average, and mostly too low.", "formation_energies": "They are VASP's, all lowered by 0.03 eV, which is our DFT code's difference from it on single points at a charge of 0, each with its own elements. That is because VASP's PAW files here are lighter."}, "values": {"host_band_gap_in_HSE06_eV": 2.03, "stable_charges": [1, 0, -1], "transition_levels": [{"charges": "+1/0", "above_valence_band_eV": 0.7, "below_conduction_band_eV": 1.33}, {"charges": "0/-1", "above_valence_band_eV": 1.4, "below_conduction_band_eV": 0.63}], "formation_energy_with_fermi_level_at_valence_band_top_eV": {"+1": 0.85, "0": 1.55, "-1": 2.95}, "formation_energy_with_fermi_level_in_mid_gap_eV": 1.55, "growth_for_these_energies": {"favours_the_defect": "most", "chemical_potentials_from_elements_at_0_K_eV": {"Pt": -0.71, "Cu": 0.0}, "in_equilibrium_with": ["the phases into which the crystal would decompose, in its place", "elemental Cu", "solid PtCu₇ from Alexandria"]}, "unpaired_electrons": {"+1": 0, "0": 1, "-1": 0}, "capture_of_a_carrier": {"charge_before": 1, "captures": "electron", "zero_phonon_line_eV": 1.34, "relaxation_energy_eV": 0.05, "mean_phonon_energy_meV": null, "huang_rhys_factor": null, "classical_barrier_to_nonradiative_capture_eV": null, "emission_peak_if_radiative_eV": 1.29, "emission_width_at_300_K_eV": 0.12}}, "bader_charges": {"method": "Bader's partition of r²SCAN's density in our DFT code, on VASP's structures and spins, in units of e. They are usually much smaller than formal charges.", "by_the_cell's_charge": {"+1": {"guest": 0.13, "atom_that_it_replaces": 0.57, "nearest_neighbours": [{"element": "O", "count": 2, "mean_charge": -1.07, "in_the_perfect_crystal": -1.15}]}, "0": {"guest": 0.02, "atom_that_it_replaces": 0.57, "nearest_neighbours": [{"element": "O", "count": 2, "mean_charge": -1.08, "in_the_perfect_crystal": -1.15}]}, "−1": {"guest": -0.13, "atom_that_it_replaces": 0.57, "nearest_neighbours": [{"element": "O", "count": 2, "mean_charge": -1.1, "in_the_perfect_crystal": -1.15}]}}}, "second_code": {"method": "Our DFT code repeated the stable states in r²SCAN as single points on VASP's structures and spins, with its own PAW files and its own energies of the elements. It then searched each for a lower electronic state, with the spin free and the atoms held. The structures, the band edges, any change in a larger supercell and any hydrogen-like estimate are taken from the first calculation, so those aren't checked.", "levels_above_valence_band": {"(+1/0)": {"VASP_eV": 0.7, "dft_eV": 0.7, "difference_as_percent_of_the_gap": 0.3}, "(0/−1)": {"VASP_eV": 1.4, "dft_eV": 1.39, "difference_as_percent_of_the_gap": -0.8}}, "formation_energy_from_the_elements_in_mid_gap": {"VASP_eV": 0.87, "dft_eV": 0.84, "difference_as_percent": -3.7}, "search_by_charge": {"+1": "It found no state more than 0.05 eV lower.", "0": "It found no state more than 0.05 eV lower.", "−1": "It found no state more than 0.05 eV lower."}}, "g0w0": {"method": "Our DFT code ran G₀W₀ from r²SCAN, without spin–orbit coupling, on the host's own cell, with a k-mesh of 4×4×4, and on the defect's closed shells, with the supercell's 54 sites and one k-point. A closed shell's quasiparticle gives the level with the atoms held, and our own code corrects that for the cell's size, taking its charge as a point. VASP's energy of the relaxation that follows is added where an electron leaves, and subtracted where one arrives. A level that takes several electrons at once is the mean of its steps. These levels weren't converged in the cell's size or checked against measurements, and a d or f level can depend strongly on the functional from which G₀W₀ starts.", "host's_gap_eV": 1.7, "levels": {"(+1/0)": {"r²SCAN's_level_as_percent_of_HSE06's_gap": 34, "doubt": "Our DFT code warned of this quasiparticle, or it mixes several of r²SCAN's orbitals.", "G₀W₀'s_level_above_its_valence_band_eV": 0.18, "as_percent_of_its_gap": 10, "steps": [{"from_charge": 1, "to_charge": 0, "G₀W₀'s_level_with_the_atoms_held_eV": 0.22, "r²SCAN's_relaxation_energy_eV": 0.05}]}, "(0/−1)": {"r²SCAN's_level_as_percent_of_HSE06's_gap": 69, "G₀W₀'s_level_above_its_valence_band_eV": 1.02, "as_percent_of_its_gap": 60, "steps": [{"from_charge": -1, "to_charge": 0, "G₀W₀'s_level_with_the_atoms_held_eV": 0.94, "r²SCAN's_relaxation_energy_eV": 0.08}]}}}}, "HSE06": {"method": {"name": "HSE06 supercell at one k-point, with the atoms relaxed from where r²SCAN left them after a search in PBEsol, and corrected for its size", "program": "Our DFT code, after the semilocal runs in VASP 6.6.1, with our own scripts for the search, the relaxations and the size correction", "known_error": "As it's run here, against 33 measured levels of 4d and 5d metals on a site (21 in Si or Ge), this method was 0.12 eV off on average, or 10% of the gap (32% at worst), and mostly too high, where guessing mid-gap is 26% off. Any that it didn't find in the gap (6) count as at its edge. That passed our mark. The tests of the method as it's run here weren't blind: the calculation, and our rules for which values count, were refined after results on those cases had been seen, though nothing was fitted to them."}, "values": {"host_band_gap_eV": 2.03, "stable_charges": [1, 0, -1], "transition_levels": [{"charges": "+1/0", "above_valence_band_eV": 0.19, "below_conduction_band_eV": 1.85}, {"charges": "0/-1", "above_valence_band_eV": 1.16, "below_conduction_band_eV": 0.87}], "capture_of_a_carrier": {"charge_before": -1, "captures": "hole", "zero_phonon_line_eV": 1.16, "relaxation_energy_eV": 0.07, "mean_phonon_energy_meV": null, "huang_rhys_factor": null, "classical_barrier_to_nonradiative_capture_eV": null, "emission_peak_if_radiative_eV": 1.09, "emission_width_at_300_K_eV": 0.15}}}, "DD-RSH-CAM": {"method": {"name": "DD-RSH-CAM supercell at one k-point, with the atoms relaxed from where r²SCAN left them after a search in PBEsol, and corrected for its size", "program": "Our DFT code, after the semilocal runs in VASP 6.6.1, with our own scripts for the search, the relaxations and the size correction", "known_error": "As it's run here, against 31 measured levels of 4d and 5d metals on a site (21 in Si or Ge), this method was 0.17 eV off on average, or 13% of the gap (32% at worst), and mostly too high, where guessing mid-gap is 25% off. Any that it didn't find in the gap (6) count as at its edge. That passed our mark. It gave no value for 2 more. The tests of the method as it's run here weren't blind: the calculation, and our rules for which values count, were refined after results on those cases had been seen, though nothing was fitted to them."}, "values": {"host_band_gap_eV": 2.34, "stable_charges": null, "transition_levels": [{"charges": "0/-1", "above_valence_band_eV": null, "below_conduction_band_eV": null}]}}}, "agreement": "The functionals r²SCAN and HSE06 agree that this defect can turn positive (a donor level) or negative (an acceptor level), and that it is stable at a charge of +1, 0 and −1. A level counts here however deep it is, and needn't dope the crystal. The defect has no settled list of charges in DD-RSH-CAM. Of the levels that can be compared, (+1/0) differs most: r²SCAN and HSE06 put it 34% and 9% of the way up their gaps, and differ by 25% of the gap. Levels that aren't settled in DD-RSH-CAM are left out of this comparison, and may differ more. These results aren't independent: the hybrids start from r²SCAN's structures and spins, or from each other's, and try no other charge, and r²SCAN takes HSE06's band edges.", "formation_energy_from_the_elements_in_mid_gap": {"about": "The guest comes from its element at 0 K, and any atom that it replaces returns to its own, so no compound limits their chemical potentials. The Fermi level is in the middle of HSE06's gap, and each method has its own lowest charge there. The elements have r²SCAN's structures and magnetic orders in each method, but for weak moments and moves worth under 0.05 eV, and any change that r²SCAN found in a larger supercell is added in each. Unless it's noted otherwise, the r²SCAN and rev-vdW-DF2 values are VASP's, shifted by our DFT code's difference from it on single points in r²SCAN. The HSE06 value comes from the same code and supercells as its levels, with no dispersion forces. The rev-vdW-DF2 value comes from single points in VASP on r²SCAN's structures and spins, at each charge within 0.5 eV of the lowest in r²SCAN. HSE06's and rev-vdW-DF2's formation energies haven't been checked against measurements. HSE06's value rests on elemental Pt, and a hybrid is poorly suited to a metal with partly filled d bands.", "r²SCAN": {"program": "VASP, shifted towards our DFT code", "charge": 0, "energy_eV": 0.84}, "HSE06": {"program": "our DFT code", "charge": 0, "energy_eV": 1.08, "by_charge_with_fermi_level_at_valence_band_top_eV": {"+1": 0.9, "0": 1.08, "−1": 2.25}}, "rev-vdW-DF2": {"program": "VASP, shifted towards our DFT code", "charge": 0, "energy_eV": 1.07}, "agreement": {"on_the_sign": "they agree", "spread_eV": 0.24, "spread_as_percent_of_the_mean_size": 24}}, "explaining_quantities": {"about": "These are for the first supercell, and the charges that came out stable, except those whose energy is only an estimate. Each functional relaxes from the last one's structure, and stops once it's predicted to gain under 8 meV more (16 in r²SCAN, after its first step), so distances may be a few hundredths of an Å off its own minimum, or still the last one's. One k-point can split bonds that should be equal, by as much as 6% for a soft centre in a narrow gap, and so a splitting of that size doesn't show a real distortion. A guest's move off its site may be false too. Orbitals are Kohn–Sham ones at the supercell's one k-point, which misses the band edges, and count from that functional's own valence-band top with no correction for the cell's charge, so they aren't transition levels. The nearest atoms needn't all be bonded.", "host_band_edges_on_r²SCAN's_structure_with_the_mean_potentials_aligned": {"r²SCAN": {"valence_band_top_eV": 0.0, "conduction_band_bottom_eV": 0.79}, "HSE06": {"valence_band_top_eV": -0.82, "conduction_band_bottom_eV": 1.21}}, "host_static_permittivity_in_r²SCAN_principal_values": [9.2, 9.2, 9.2], "r²SCAN": {"moments_and_shares": "within VASP's atomic spheres", "nearest_atoms_of_the_replaced_atom_Å": {"O": [1.84, 1.84]}, "by_charge": {"+1": {"nearest_atoms_Å": {"O": [2.04, 2.04]}, "guest_off_its_site_Å": 0.01, "largest_move_of_a_host_atom_Å": 0.22, "the_cell's_moment_μB": 0, "highest_filled_orbital": {"eV": -0.14, "percent_on_the_guest": 4}, "lowest_empty_orbital": {"eV": 0.06, "percent_on_the_guest": 18}}, "0": {"nearest_atoms_Å": {"O": [2.05, 2.05]}, "guest_off_its_site_Å": 0.01, "largest_move_of_a_host_atom_Å": 0.22, "the_cell's_moment_μB": 1, "moment_on_the_guest_μB": 0.23, "highest_filled_orbital": {"eV": 0.05, "percent_on_the_guest": 18}, "lowest_empty_orbital": {"eV": 0.35, "percent_on_the_guest": 21}}, "-1": {"nearest_atoms_Å": {"O": [2.05, 2.06]}, "guest_off_its_site_Å": 0.01, "largest_move_of_a_host_atom_Å": 0.22, "the_cell's_moment_μB": 0, "highest_filled_orbital": {"eV": 0.4, "percent_on_the_guest": 22}, "lowest_empty_orbital": {"eV": 1.26, "percent_on_the_guest": 2}}}}, "HSE06": {"moments_and_shares": "Hirshfeld's and Voronoi's, in our DFT code", "nearest_atoms_of_the_replaced_atom_Å": {"O": [1.84, 1.84]}, "by_charge": {"+1": {"nearest_atoms_Å": {"O": [2.01, 2.01]}, "guest_off_its_site_Å": 0.01, "largest_move_of_a_host_atom_Å": 0.22, "the_cell's_moment_μB": 0, "highest_filled_orbital": {"eV": -0.15, "percent_on_the_guest": 2}, "lowest_empty_orbital": {"eV": 0.67, "percent_on_the_guest": 24}}, "0": {"nearest_atoms_Å": {"O": [2.02, 2.02]}, "guest_off_its_site_Å": 0.01, "largest_move_of_a_host_atom_Å": 0.19, "the_cell's_moment_μB": 1, "moment_on_the_guest_μB": 0.29, "highest_filled_orbital": {"eV": 0.11, "percent_on_the_guest": 23}, "lowest_empty_orbital": {"eV": 1.24, "percent_on_the_guest": 26}}, "-1": {"nearest_atoms_Å": {"O": [2.01, 2.01]}, "guest_off_its_site_Å": 0.01, "largest_move_of_a_host_atom_Å": 0.17, "the_cell's_moment_μB": 0, "highest_filled_orbital": {"eV": 0.69, "percent_on_the_guest": 27}, "lowest_empty_orbital": {"eV": 2.53, "percent_on_the_guest": 1}}}}, "DD-RSH-CAM": {"moments_and_shares": "Hirshfeld's and Voronoi's, in our DFT code", "nearest_atoms_of_the_replaced_atom_Å": {"O": [1.84, 1.84]}, "by_charge": {"0": {"is_settled": false, "nearest_atoms_Å": {"O": [2.02, 2.02]}, "guest_off_its_site_Å": 0.0, "largest_move_of_a_host_atom_Å": 0.21, "the_cell's_moment_μB": 1, "moment_on_the_guest_μB": 0.19, "highest_filled_orbital": {"eV": 0.91, "percent_on_the_guest": 10}, "lowest_empty_orbital": {"eV": 2.56, "percent_on_the_guest": 22}}, "-1": {"is_settled": false, "nearest_atoms_Å": {"O": [2.02, 2.02]}, "guest_off_its_site_Å": 0.0, "largest_move_of_a_host_atom_Å": 0.19, "the_cell's_moment_μB": 0, "highest_filled_orbital": {"eV": 0.88, "percent_on_the_guest": 30}, "lowest_empty_orbital": {"eV": 2.91, "percent_on_the_guest": 2}}}}}, "structure": {"host": {"relaxed_in": "r²SCAN", "relaxed_by": "our DFT code", "origin_choice": 2, "cell": {"a": 4.247}, "sites": [["Cu", "4b", 0, 0, 0], ["O", "2a", 0.25, 0.25, 0.25]], "starting_structure": "a measured one from the Crystallography Open Database"}, "defect_in_r²SCAN": {"supercell_vectors_Å": [[0.0, -4.247, -8.493], [-8.493, 0.0, 4.247], [-4.247, 8.493, 0.0]], "the_16_nearest_atoms_from_the_guest_by_charge_Å": {"+1": [["O", 1.19, 1.17, 1.16], ["O", -1.19, -1.18, -1.16], ["Cu", 1.98, -1.95, 0.01], ["Cu", -1.96, -0.01, 1.97], ["Cu", -1.99, 1.95, -0.01], ["Cu", 1.96, 0.0, -1.97], ["Cu", 0.0, 1.96, -1.99], ["Cu", 0.0, -1.97, 1.98], ["Cu", 0.01, 2.19, 2.14], ["Cu", -0.02, -2.2, -2.14], ["Cu", 2.2, 2.18, 0.0], ["Cu", 2.19, 0.04, 2.2], ["Cu", -2.21, -0.06, -2.2], ["Cu", -2.23, -2.18, -0.02], ["O", 1.0, -3.15, 0.99], ["O", -1.01, 3.14, -1.01]], "0": [["O", 1.2, 1.18, 1.16], ["O", -1.2, -1.18, -1.17], ["Cu", 2.0, -1.96, 0.01], ["Cu", -2.0, 1.96, 0.0], ["Cu", -1.98, 0.0, 2.0], ["Cu", 1.99, 0.0, -1.99], ["Cu", 0.0, 1.99, -2.01], ["Cu", 0.01, -1.99, 2.02], ["Cu", 0.0, -2.18, -2.14], ["Cu", 0.02, 2.18, 2.14], ["Cu", -2.2, -0.02, -2.18], ["Cu", -2.21, -2.17, 0.01], ["Cu", 2.21, 2.18, 0.0], ["Cu", 2.21, 0.04, 2.18], ["O", -1.01, 3.16, -1.01], ["O", 1.03, -3.15, 1.02]], "-1": [["O", 1.2, 1.18, 1.18], ["O", -1.2, -1.18, -1.18], ["Cu", 2.03, -2.04, 0.01], ["Cu", -2.03, 0.0, 2.04], ["Cu", -2.04, 2.04, -0.02], ["Cu", 2.03, 0.0, -2.05], ["Cu", 0.0, 2.03, -2.07], ["Cu", -0.01, -2.04, 2.07], ["Cu", 0.0, 2.16, 2.17], ["Cu", -0.01, -2.16, -2.17], ["Cu", 2.18, -0.01, 2.15], ["Cu", 2.18, 2.16, -0.01], ["Cu", -2.19, 0.0, -2.16], ["Cu", -2.19, -2.17, 0.01], ["O", -3.18, 1.04, 1.05], ["O", 3.17, -1.05, -1.05]]}}}, "notes": {"on all the methods": ["Charges from +3 to −1 were calculated, in a supercell of 54 atoms whose images lie 9.5 Å apart. There, at one mean-value k-point, away from Γ, VASP relaxed 36 defect structures with PBEsol, and then, with r²SCAN, the best at each charge that the defect held. A relaxation stops, often at its first step in the second functional, once it is predicted to gain under 4 meV more in the first or 8 meV in the second (16 after its first step), and that gain is counted. One that runs out of steps may have up to 50 meV left. The size correction (after Kumagai and Oba) uses a static permittivity of 9.2. Of the structures in PBEsol, 20 began from random distortions, at charges of +1, 0 and −1. Where PBEsol left other forms near the best there, the lowest few were relaxed in r²SCAN too. That stage found no clearly lower state that is counted.", "With r²SCAN, VASP also ran the states that are stable or nearly so in a larger supercell, of 120 atoms whose images lie 12.7 Å apart, but at a charge of +1, a filled level lies too near an empty one there to be sure that it holds its electrons. So they all keep the first cell's energies, of which that state's is less sure than usual.", "Only the nearest neighbours are listed, so longer bonds may be left out.", "Every value leaves out spin–orbit coupling, which in r²SCAN narrows the host's gap by 0.09 eV (11%). It is strong in the 5d shell of Pt, so any level or spin that involves that shell is less sure.", "The host was relaxed with its symmetry kept. On a coarser k-mesh that both codes took, VASP's gap with the supercell's PAW files differs from our DFT code's in HSE06 by +0.007 eV (+0.4%), and in DD-RSH-CAM by +0.018 eV (+0.8%).", "DD-RSH-CAM's share of exact exchange comes from the electronic permittivity in r²SCAN, and wasn't made self-consistent. Fitted to the screening in the random-phase approximation on r²SCAN's bands, its inverse range is 1.37 Å⁻¹.", "The search can still miss a lower structure. In 91 settled defects of a random sample, twelve further random starting structures at each charge that they held lowered the least energy at some Fermi level by over 0.1 eV in 11, in r²SCAN's first supercell. The median of those falls was 0.4 eV (17% of the gap), and the largest 1.9 eV. Counting unstable charges too, 27 of 424 states fell by over 0.1 eV. This record's values include no such further random structures.", "To scale any error here, 0.1 eV is 4.9% of this crystal's gap in HSE06. The tests and other runs of ours that the methods' notes cite mostly used earlier builds of the programs."], "on r²SCAN": ["Aligned by the mean electrostatic potential, HSE06's valence-band top lies 0.82 eV below r²SCAN's, and its conduction-band bottom 0.42 eV above r²SCAN's, whose gap is 0.79 eV with the supercell's settings. Unless it is said below, a deep level stays put while those edges move, so its depth changes by that edge's shift.", "At a charge of +1, it has 2 O at 2.04 Å, where Cu had 2 O at 1.84 Å. At a charge of 0, with one unpaired electron and 43% of the atoms' spin on one Pt and two Cu, it has 2 O at 2.05 Å, where Cu had 2 O at 1.84 Å. At a charge of −1, it has 2 O at 2.06 Å, where Cu had 2 O at 1.84 Å.", "These energies put the crystal 34 meV per atom above its competing phases of other formulas, so it is taken as level with them, which narrows the chemical potentials' range or fixes them.", "At a charge of +1 the defect can capture an electron from the conduction-band bottom, which frees 1.34 eV. The atoms then move, by 1.3 amu^½ Å in mass-weighted distance, and give 0.05 eV to phonons, so the emission peaks at 1.29 eV. They relax too little within the cell for the phonons' energy to be told from noise, but by a classical estimate the band is 0.12 eV wide at half its height at 300 K. As it came, that energy is 27 meV, for a Huang–Rhys factor of 1.7, which is only for information. The two states' parabolas cross 8.9 eV up, which is the classical barrier to capture without light. Any error in HSE06's gap passes into these energies. This isn't the light of a transition within Pt's own d or f shells, which wasn't calculated. With so little relaxation the barrier can't be told from noise either. In our tests of an earlier version of this method in GaN, emission peaks were 0.15 to 0.9 eV too low, or 4 to 26% of its gap.", "Where Pt has a partly filled d or f shell, its levels are less sure, since r²SCAN misplaces such a shell.", "O₂ is taken as no richer than at 1000 K and 1 bar, and all else is at 0 K.", "The level (+1/0) lies inside r²SCAN's own valence band, and would leave the gap if it moved with that edge to HSE06's.", "The chemical potentials rest on energies at 0 K in r²SCAN, by our DFT code, of the elements, the host and any competing phases, each relaxed within its symmetry and searched for lower magnetic states in small cells. Those phases were picked from lists of known and predicted crystals by earlier calculations and learned potentials' estimates, so one may have been missed. Unmeasured cells that seem to be only the host with a little of the guest weren't counted.", "The potentials depend on a compound of which our lists have no measured structure. If it isn't really so stable, the defect would usually cost less."], "on HSE06": ["Our DFT code then relaxed the perfect cell and three of the defect's structures in HSE06, on the same lattice. The perfect cell's atoms moved by up to 0.01 Å, which gained 0.01 eV, and the defect's structures were given the same moves beforehand. The valence-band top is the perfect cell's highest level, moved by HSE06's step from its k-point to the true top, and the gap of 2.0 eV is HSE06's by our DFT code.", "At each structure's end our DFT code searched for a lower electronic state, with the net spin free. The atoms were held in that search, so it can miss a state that is lower only once they have moved. For the states that count it found none more than 0.03 eV lower.", "As the Fermi level rises through the gap, the defect's charge goes from +1 to 0, then −1. (+1/0) lies 0.19 eV above the valence-band top and 1.85 eV below the conduction-band bottom. (0/−1) lies 1.16 eV above the valence-band top and 0.87 eV below the conduction-band bottom.", "Counting from the valence-band top, the study from r²SCAN's energies, in the same gap, has (+1/0) at 0.70 eV; (0/−1) at 1.40 eV.", "At a charge of +1, it has 2 O at 2.01 Å, where Cu had 2 O at 1.84 Å. At a charge of 0, with one unpaired electron and 45% of the atoms' spin on one Pt and two Cu, it has 2 O at 2.02 Å, where Cu had 2 O at 1.84 Å. At a charge of −1, it has 2 O at 2.01 Å, where Cu had 2 O at 1.84 Å.", "The defect's own relaxation in HSE06 gained 0.04 eV at +1, 0.03 eV at 0 and 0.03 eV at −1.", "At a charge of −1 the defect can capture a hole from the valence-band top, which frees 1.16 eV. The atoms then move, by 2.2 amu^½ Å in mass-weighted distance, and give 0.07 eV to phonons, so the emission peaks at 1.09 eV. Of that relaxation, 0.02 eV is the correction for the cell's size, mostly for the ions' polarisation beyond it. The motion and its forces are only those within the cell. They relax too little within the cell for the phonons' energy to be told from noise, but by a classical estimate the band is 0.15 eV wide at half its height at 300 K. As it came, that energy is 40 meV, for a Huang–Rhys factor of 1.9, which is only for information. The two states' parabolas cross 4.0 eV up, which is the classical barrier to capture without light. Any error in HSE06's gap passes into these energies. This isn't the light of a transition within Pt's own d or f shells, which wasn't calculated. With so little relaxation the barrier can't be told from noise either. This hybrid's light, as it's calculated here, wasn't checked against measurement.", "Where Pt has a partly filled d or f shell, its levels are less sure, since its starting structures and spins come from semilocal functionals, and a hybrid too can misplace such a shell."], "on DD-RSH-CAM": ["Our DFT code then relaxed the perfect cell and three of the defect's structures in DD-RSH-CAM, on the same lattice. The perfect cell's atoms moved by up to 0.01 Å, which gained 0.01 eV, and the defect's structures were given the same moves beforehand. The valence-band top is the perfect cell's highest level, moved by DD-RSH-CAM's step from its k-point to the true top, and the gap of 2.3 eV is DD-RSH-CAM's by our DFT code. DD-RSH-CAM's share of exact exchange falls from 100% at short range to 12% at long range, which is the inverse of the crystal's electronic permittivity, and is half way between at 0.3 Å. In our tests DD-RSH-CAM gives Cu₂O its measured gap, but makes those of CuCl, CuBr and CuI 0.5 to 0.8 eV too wide.", "At each structure's end our DFT code searched for a lower electronic state, with the net spin held, since that search didn't finish in the perfect cell. The atoms were held in that search, so it can miss a state that is lower only once they have moved. For the states that count it found none more than 0.03 eV lower.", "As the Fermi level rises through the gap, the defect's charge seems to go from 0 to −1. (0/−1) isn't settled, and came out 2.12 eV above the valence-band top and 0.22 eV below the conduction-band bottom. No positive state was found to be stable in the gap (though the crossing (+1/0) lies only 0.17 eV inside the valence band).", "Counting from the valence-band top, the study from r²SCAN's energies, in HSE06's gap of 2.0 eV, has (+1/0) at 0.70 eV; (0/−1) at 1.40 eV. That puts (+1/0) 1.34 eV and (0/−1) 0.63 eV below HSE06's conduction-band bottom.", "At a charge of 0, with one unpaired electron, it has 2 O at 2.02 Å, where Cu had 2 O at 1.84 Å. At a charge of −1, it has 2 O at 2.02 Å, where Cu had 2 O at 1.84 Å.", "The defect's own relaxation in DD-RSH-CAM gained 0.08 eV at +1, 0.11 eV at 0 and 0.04 eV at −1.", "The following capture's numbers are only for information, and aren't settled, since its level isn't. At a charge of −1 the defect can capture a hole from the valence-band top, which frees 2.12 eV. The atoms then move, by 2.3 amu^½ Å in mass-weighted distance, and give 0.13 eV to phonons, so the emission peaks at 2.00 eV. By the forces that set off that motion, the phonons' mean energy is 47 meV, and so the Huang–Rhys factor is 2.7. That makes the band 0.18 eV wide at half its height in the cold, and 0.21 eV at 300 K. The two states' parabolas cross 7.9 eV up, which is the classical barrier to capture without light. Any error in DD-RSH-CAM's gap passes into these energies.", "Where Pt has a partly filled d or f shell, its levels are less sure, since its starting structures and spins come from semilocal functionals, and a hybrid too can misplace such a shell. "]}, "run_times": ["HSE06 single point, with a search for lower states, in our DFT code, 2 runs (54 atoms): 329 to 784 s each on 8 vCPUs (AMD EPYC, Intel Xeon).", "HSE06 relaxation, with a search for lower states, in our DFT code, 4 runs (54 atoms): 165 to 2,539 s each on 8 vCPUs (AMD EPYC, Intel Xeon).", "HSE06 band edges of the host in our DFT code (6 atoms): 7 s on 16 vCPUs (AMD EPYC).", "DD-RSH-CAM single point, with a search for lower states, in our DFT code, 2 runs (54 atoms): 1,418 to 2,139 s each on 8 vCPUs (AMD EPYC).", "DD-RSH-CAM relaxation, with a search for lower states, in our DFT code, 4 runs (54 atoms): 234 to 2,088 s each on 8 vCPUs (AMD EPYC, Intel Xeon).", "DD-RSH-CAM band edges of the host in our DFT code (6 atoms): 8 s on 16 vCPUs (AMD EPYC).", "HSE06 single point of a reference in our DFT code, 2 runs (1 atoms): 17 to 38 s each on 8 vCPUs (AMD EPYC).", "r²SCAN single point, with a search for lower states, in our DFT code, 4 runs (54 atoms): 38 to 175 s each on 8 vCPUs (AMD EPYC).", "r²SCAN single point of a reference in our DFT code, 2 runs (1 atoms): 3 to 8 s each on 8 vCPUs (AMD EPYC, Intel Xeon).", "G₀W₀ of the host in our DFT code (6 atoms): 21 s on 16 vCPUs (Intel Xeon).", "G₀W₀ of a doped supercell in our DFT code, 2 runs (54 atoms): 44 to 61 s each on 16 vCPUs (AMD EPYC)."]}